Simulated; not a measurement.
{"formula": "TlTaOBr2Cl2", "space_group": "C2", "property": "vacancy", "of": {"defect": "Tl vacancy", "charge": 0}, "method": {"name": "r²SCAN+rVV10 supercell, relaxed in a fixed cell", "program": "dft", "known_error": "In 25 pure metals the vacancy's energy was 0.3 eV from the measured one on average and up to 1.1 eV off, and five vacancies other than O's in compounds with a gap were 0.2 to 1.1 eV too low; no alloy or metallic compound was checked, and of magnetic compounds only two oxides, whose O vacancies were 0.3 and 0.9 eV too high."}, "notes": ["It is in a supercell of 63 atoms that repeats every 11.6 Å.", "In the compound the chemical potential of Tl is at most its element's, and wherever it is lower, the vacancy costs less by as much.", "Only the neutral defect was calculated, though in a crystal with a gap a charged one may cost less.", "The values leave out spin–orbit coupling.", "The remaining notes are on the crystal's structure and ground state.", "The gap of a halide in r²SCAN+rVV10 is typically 25 to 35% too narrow, by our tests."], "caution": "Some of these results are doubtful; see the notes after them.", "values": {"formation_energy_with_its_atom_put_in_its_element_eV": 2.85, "the_same_with_no_atom_moved_eV": 3.03, "element_as": "hcp Tl (space group P6_3/mmc)", "change_of_net_moment_muB": null}, "structure": {"cell": {"a": 12.579, "b": 3.881, "c": 7.606, "beta": 107.85}, "sites": [["Tl", "2a", 0, 0, 0], ["Ta", "2b", 0, 0.4719, 0.5], ["O", "2b", 0, 0.9982, 0.5], ["Br", "4c", 0.1542, 0.5055, 0.8091], ["Cl", "4c", 0.136, 0.5064, 0.3412]], "relaxed_in": "r²SCAN+rVV10", "starting_structure": "a calculated one from the Open Quantum Materials Database"}, "ground_state": {"method": "r²SCAN+rVV10", "program": "dft", "energy_above_hull_meV_per_atom": 0, "magnetic_order": "none"}, "notes_on_the_results": {"notes": ["Relaxing moves the nearest atoms: 4 Cl by 0.04 Å outwards; 4 Br by 0.01 Å inwards; 2 O by 0.04 Å outwards; 2 Tl by 0.17 Å inwards.", "It has no moment in this cell, where both spins share an odd number of electrons equally, though a lone vacancy would have at least one unpaired. The crystal's gap in r²SCAN+rVV10 is 2.14 eV, and the vacancy leaves 1.0 holes in the valence band or near it. Electrons or holes crowd the band of so small a cell, and an estimate of that, 0.08 eV, has been taken off the energy.", "Many real oxides, nitrides and halides trap a hole on one or two anions beside a cation's vacancy, and a functional without exact exchange tends to spread it. So such a vacancy's empty levels may lie much deeper in the gap, and nothing here shows that it is a shallow acceptor.", "A learned potential (PET-OMat) gave DFT its first guess, and found no other low minimum by pushing the atoms around this vacancy."]}, "run_times": {"this_property": ["The learned potential PET-OMat, relaxations of a supercell with a vacancy (62 atoms, 1 defect position): 36 s on 16 vCPUs (AMD EPYC).", "r²SCAN+rVV10 relaxation in a fixed cell, 2 runs (6 k-points): 32 s (62 atoms, 5 steps) and 41 s (63 atoms, 6 steps) on 16 vCPUs (Intel Xeon).", "r²SCAN+rVV10 single point, 4 runs (62 atoms): from 15 s (6 k-points) to 41 s (6 k-points, spin-polarised) on 16 vCPUs, summing to 1.8 min.", "r²SCAN+rVV10 single point, 2 runs (7 atoms): 14 s (54 k-points) and 26 s (135 k-points) on 4 vCPUs (Intel Xeon).", "Together these used 61 vCPU-minutes.", "Its runs, timed or not, include those on the perfect crystal, but not any shared ones behind its element's energy."]}}